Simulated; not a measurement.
{"formula": "GaN", "space_group": "F-43m", "property": "point defect", "of": {"defect": "S on N's site"}, "method": {"name": "HSE06 supercell at one k-point, with the atoms held where r²SCAN left them after a search in PBEsol, and corrected for its size", "program": "VASP 6.6.1, with our DFT code for the band gap and the permittivities, and pydefect 0.10.1 for the correction", "known_error": "Twenty donors' levels were 0.13 eV from measured ones on average, but the eight deeper than 0.1 eV were 0.3 off and the worst 1.2."}, "notes": ["Charges from +1 to −1 were calculated, in a supercell of 54 atoms whose images lie 9.5 Å apart. There, at one mean-value k-point, away from Γ, VASP relaxed seven defect structures with PBEsol, and then, with r²SCAN, the best at each charge that the defect held. A relaxation stops, often at its first step in the second functional, once it is predicted to gain under 4 meV more in the first or 8 meV in the second, and that gain is counted. One that runs out of steps may have up to 50 meV left. The size correction (after Kumagai and Oba) uses a static permittivity of 9.9.", "A DX centre isn't ruled out, since the search has missed that deep state of charge −1 in other such donors. Only the nearest neighbours are listed, so longer bonds may be left out.", "The remaining notes are on the crystal's structure and ground state.", "The gap in r²SCAN is typically 20 to 30% too narrow, by our tests."], "caution": "Some of these results are doubtful; see the notes after them.", "values": {"host_band_gap_eV": 3.0, "stable_charges": [1, 0], "transition_levels": [{"charges": "+1/0", "above_valence_band_eV": 2.98, "below_conduction_band_eV": 0.03, "kind": "shallow donor"}]}, "measured": ["Measured on GaN (P63mc): defect level below the conduction band 48 meV (for S, donor, ion-implanted).", "Measured on GaN (P63mc): defect level below the conduction band 48 meV (for S, donor, S-implanted and annealed, uncertainty 10 meV, temperature-dependent Hall)."], "structure": {"cell": {"a": 4.498}, "sites": [["Ga", "4a", 0, 0, 0], ["N", "4c", 0.25, 0.25, 0.25]], "relaxed_in": "r²SCAN", "starting_structure": "a calculated one from the Open Quantum Materials Database"}, "ground_state": {"method": "r²SCAN", "program": "our DFT code", "energy_above_hull_meV_per_atom": 7, "magnetic_order": "none"}, "repeats": [{"of": "the study of a defect in HSE06", "report": ["Our DFT code repeated one HSE06 run for each charge that counts, on the structure that was picked from VASP's runs, with its own PAW files. Counting from the valence-band top, it has (+1/0) shallow, about 0.025 eV from the conduction-band bottom by a hydrogen-like model (shallow, about 0.025 eV from the conduction-band bottom by a hydrogen-like model). VASP's values are in brackets. Any hydrogen-like estimate comes from our DFT code's own mass. The gap, the step from the supercell's k-point to the true valence-band top and the permittivity weren't repeated. Our DFT code's orbitals weren't examined, so VASP's runs decide which states count. A shallow level is a hydrogen-like estimate, and the search for a deeper state wasn't repeated.", "VASP finds no acceptor level, and the states that our DFT code repeated give none.", "The repeat doesn't remove any doubt that the notes give."], "run_times": {"this_calculation": ["Our DFT code, HSE06 single point, 2 runs (54 atoms, 1 k-point): 23 s (charged cell) and 30 s on 16 vCPUs (AMD EPYC).", "pydefect, finite-size charge corrections: 2 s on 4 vCPUs (Intel Xeon).", "Our DFT code, r²SCAN single point with band energies (2 atoms, 9×9×9 k-mesh, bands at 26 k-points): 4 s on 4 vCPUs (AMD EPYC).", "Together these used 15 vCPU-minutes."]}}], "notes_on_the_results": {"notes": ["VASP then ran HSE06 on two of the defect's structures and on the perfect cell, with the atoms held. Those are the states that were stable in r²SCAN or might become so, and the hybrid hasn't tested any other charge. The valence-band top is the perfect cell's highest level, moved by r²SCAN's step from its k-point to the true top, and the gap of 3.0 eV is HSE06's by our DFT code.", "As the Fermi level rises through the gap, the defect's charge goes from +1 to 0. (+1/0) is shallow: no deeper state of its electron was found, and a hydrogen-like model with a calculated band mass of 0.18 free-electron masses binds it by roughly 0.025 eV. No negative state was found to be stable in the gap.", "Counting from the valence-band top, the study from r²SCAN's energies, in the same gap, has (+1/0) shallow, about 0.025 eV from the conduction-band bottom by a hydrogen-like model.", "At a charge of +1, it has 4 Ga at 2.21 Å, where N had 4 Ga at 1.95 Å.", "In HSE06 some of the charge is in a band at a charge of 0, so that state is left out.", "These further numbers aren't settled. A state at a charge of 0 isn't counted, since some of the charge is in a band. If it is counted, then by HSE06's own states, at +1 and 0, (+1/0) lies 1.03 eV inside the conduction band. The energy of so spread an electron depends on the cell. At its one k-point, the perfect crystal's lowest empty level lies 1.50 eV above the conduction-band bottom, and the electron gains up to 0.21 eV by exchange with itself.", "A shallow level's depth isn't the hybrid's own, since the model takes its mass and permittivity from the study in r²SCAN. HSE06 often makes so wide a gap too narrow, by a few tenths of an eV or, in the widest, by over 2 eV, so levels may lie further from one edge or both than is given, and one just inside the true gap may be missed.", "The remaining notes are on the crystal's structure and ground state.", "The crystal lies 7 meV per atom above another structure of this formula, one from the Materials Project in space group P6_3mc."]}, "run_times": {"this_property": ["Our DFT code, r²SCAN single point (2 atoms, 7×7×7 k-mesh): 3 s on 4 vCPUs (Intel Xeon 6975P-C).", "Our DFT code, HSE06 single point (2 atoms, 7×7×7 k-mesh): 2 s on 16 vCPUs (AMD EPYC).", "Our DFT code, r²SCAN single point with band energies (2 atoms, 9×9×9 k-mesh, bands at 4 k-points): 5 s on 4 vCPUs (AMD EPYC).", "Our DFT code, r²SCAN DFPT Γ-point phonons, permittivity and Born charges with their ground state (2 atoms, 9×9×9 k-mesh, 9×9×9 k-mesh for the density and further k-points of its own for the field's response): 14 s on 4 vCPUs (Intel Xeon Platinum 8124M).", "pydefect, finite-size charge corrections, 7 runs: 1 to 2 s each on 4 vCPUs (AMD EPYC), summing to 9 s.", "Its runs, timed or not, include those on the perfect crystal, and the semilocal search for the defect's structures."]}}